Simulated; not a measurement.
{"formula": "Tl2InI3", "space_group": "Immm", "property": "relaxed structure and formation energy", "method": {"name": "r²SCAN+rVV10", "program": "our DFT code"}, "notes": ["A learned potential took the relaxation's first steps, and DFT finished it. No distortion of lower symmetry was looked for, except any that an order of spins or orbitals brings, so the crystal may be unstable against one.", "The values with spin–orbit coupling rest on a further run, with no atom moved. All the others leave it out. In our tests on six compounds, our DFT code and VASP differed by 0.01 eV per atom on average in the coupling's effect on the formation energy.", "The hull is built from a list of measured and predicted phases of these elements, in the same method. Most of those were relaxed by a learned potential and then loosely by DFT, which in a few left the potential's cell as it was.", "Without spin–orbit coupling, which lowers free atoms of Tl, Pb, Bi and Po, the cohesive energy is too high.", "A label such as I1 counts that element's sites, in the structure's order.", "The formation energy is relative to hcp Tl, fcc In and solid I₂.", "Our list of phases has no other structure of this formula, so none was compared.", "Without spin–orbit coupling, the gap in r²SCAN+rVV10 of a halide of Tl or Pb is typically about 10% too narrow.", "With spin–orbit coupling a gap in r²SCAN+rVV10 is usually too narrow, so it needn't be nearer the real one than the gap without."], "structure": {"cell": {"a": 4.903, "b": 6.931, "c": 14.696}, "sites": [["Tl", "4i", 0, 0, 0.3326], ["In", "2a", 0, 0, 0], ["I", "2d", 0.5, 0, 0.5], ["I", "4j", 0.5, 0, 0.1649]], "relaxed_in": "r²SCAN+rVV10", "before_relaxation": {"source": "a calculated one from the Alexandria database", "space_group": "Immm", "cell": {"a": 5.011, "b": 7.069, "c": 14.96}, "sites": [["Tl", "4i", 0, 0, 0.3327], ["In", "2a", 0, 0, 0], ["I", "2d", 0.5, 0, 0.5], ["I", "4j", 0.5, 0, 0.1648]]}}, "values": {"formation_energy_eV_per_atom": -0.622, "energy_above_hull_meV_per_atom": 35, "cohesive_energy_eV_per_atom": 2.57, "band_gap_eV": 1.76, "gap_is_direct": true, "least_direct_gap_eV": 1.76, "density_g_per_cm3": 6.01, "volume_Å3_per_atom": 41.62, "magnetic_order": "none", "formation_energy_with_spin_orbit_eV_per_atom": -0.561, "band_gap_with_spin_orbit_eV": 1.53, "least_direct_gap_with_spin_orbit_eV": 1.53, "dimensions_of_bonding": 3, "is_polar": false, "nearest_neighbours_Å": {"In–I": 3.45, "Tl–I": 3.47}, "neighbours": {"Tl": "6 I (4 at 3.47 and 2 at 3.48 Å) [TlI₆ octahedron]", "In": "6 I (4 at 3.45 and 2 at 3.47 Å) [InI₆ octahedron]", "I1": "2 In at 3.47 Å and 4 Tl at 3.47 Å", "I2": "2 In at 3.45 Å and 4 Tl (2 at 3.47 and 2 at 3.48 Å)"}, "lowest_mixture_of_other_formulas": [{"formula": "TlI", "space_group": "Cmcm", "share_of_atoms": 0.667, "formation_energy_eV_per_atom": -0.724, "structure_is_from": "the Materials Project"}, {"formula": "InI", "space_group": "Cmcm", "share_of_atoms": 0.333, "formation_energy_eV_per_atom": -0.522, "structure_is_from": "the Materials Project"}], "energy_above_that_mixture_meV_per_atom": 35}, "notes_on_the_results": {"notes": ["Through its 6 I, Tl shares edges with 7 Tl and 5 In, and corners with 4 Tl (Tl–I–Tl 179 to 180°) and 2 In. Through its 6 I, In shares edges with 10 Tl and 2 In, and corners with 4 Tl and 2 In (In–I–In 180°).", "The relaxed crystal is itself among the listed phases, one from Alexandria.", "No moments survive from a start with parallel spins.", "The band gap is direct, at the zone-boundary point k = (0.5, 0.5, 0). The conduction bands are as low at the zone-boundary point k = (0, 0.5, 0.5), to within 0.01 eV. Here k is in the reciprocal axes of the conventional cell."], "on_the_method": {"known_error": "On compounds with a large volume per atom in our tests, it missed measured formation enthalpies by 0.06 eV per atom and volumes by 1.7% on average. Its competing phases and elements may have used any of our builds. Put on one zero, their energies agreed within 0.13 meV per atom in nine of ten, but about one magnetic run in fifty ended in another state."}}, "run_times": {"relaxation_and_ground_state": ["The learned potential PET-MAD, first guess at the structure, which DFT may not use (6 atoms): 10 s on 4 vCPUs (Intel Xeon).", "Our DFT code, r²SCAN+rVV10 single point, 2 runs (6 atoms): 5 s (24 k-points) and 10 s (48 k-points, spin-polarised) on 4 vCPUs (AMD EPYC).", "Our DFT code, r²SCAN+rVV10 relaxation (6 atoms, 48 k-points, 5 steps): 12 s on 4 vCPUs (AMD EPYC).", "Our DFT code, r²SCAN+rVV10 relaxation (6 atoms, 144 k-points, 4 steps): 7 s on 16 vCPUs (AMD EPYC).", "Our DFT code, r²SCAN+rVV10 single point with band energies, 2 runs (6 atoms, 48 k-points): 6 s (bands at 10 k-points) and 9 s (bands at 44 k-points) on 4 vCPUs (Intel Xeon).", "Our DFT code, r²SCAN+rVV10+SOC single point with band energies (6 atoms, 24 k-points, bands at 9 k-points): 11 s on 4 vCPUs (AMD EPYC).", "Our DFT code, r²SCAN+rVV10+SOC single point with band energies (6 atoms, 24 k-points, with a search for the band edges over many further k-points): 6 s on 16 vCPUs (AMD EPYC).", "Together these used 7.7 vCPU-minutes."]}}